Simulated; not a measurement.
{"film": "amorphous InGaZnO₄ of low density (5.24 g/cm³)", "defect": "one H in an oxygen vacancy", "series": "Single H atoms in oxygen vacancies in amorphous InGaZnO₄ of low density (5.24 g/cm³), from site to site", "method": "Plane-wave PAW DFT in our DFT code, at the one k-point (¼, ¼, ¼) and at the film's own fixed lattice. r²SCAN found the structures, with the middle of a smooth cutoff at 330 eV in the searches and then at 540 eV. HSE06, DD-PBE0 and HISS are single points at those structures, at 510 eV. DD-PBE0 has 1/ε∞ = 0.307 of exact exchange, by the film's calculated ε∞, and HISS is a double range-separated hybrid. An even number of electrons was relaxed without spin, and then tested for a lower magnetic state in r²SCAN, but in the hybrids only at saddles with a narrow gap. \"HSE06, relaxed\" is no single point, but has each structure converged again in HSE06. At each charge DFT relaxed starting structures about the site, and for a full shell that stayed there a learned potential proposed more. The lowest form at the site was taken, which needn't be the lowest in the cell. Where hops were searched, it then settled, step by step, into any lower minimum that it reaches with its electrons kept, either over less than 0.2 eV or, if that minimum is no hop away, by a way no higher than its lowest hop. Values are for the settled form unless they say otherwise. Only forms with the H on metal were searched, and a hydroxyl beside trapped electrons may lie lower. Further electrons count as the defect's if a metal within 4.2 Å of the H has a good share of them, so their trap may be a new bond beside it. Some starts at −1 moved metals or an O by 1 to 3 Å to make room for one, and how fast such a form arises is unknown. The learned potential followed up only the first round of those starts, and only where that gave a new or lower form. A formation energy has the Fermi level at the conduction edge, counts O from ½O₂ and H from ½H₂ at rest, and has Kumagai and Oba's correction for a charge's images. A level (q/q′) is the Fermi level at which those charges tie. Levels are counted from the same method's conduction edge in the perfect cell, with its atoms at rest, so a negative one is in the gap and a positive one in the band. That edge is at Γ, from a 2×2×2 mesh. Electrons that spread over more than a quarter of the atoms are the band's, and give no value. Atoms' shares and charges, lengths and harmonic wavenumbers are r²SCAN's. A free energy adds the ideal gas and three modes for each atom that comes or goes, and no other change in the film's vibrations or edges. To see whether the glass itself had relaxed, each full shell's form was undone, with any missing O put back in the best of up to 25 holes. A form one hop away wasn't, and may include such a gain. It's the end of one of the lowest few hops, and others may end lower. In, Ga and Zn count as bonded to O within 2.65, 2.35 and 2.5 Å, and to H within 2.45, 2.2 and 2.25. A bond to O is broken or made if it passes that by 0.15 Å on both sides. Coordinates are in Å from the O, the vacant site, the H or the middle of two H.", "film's_making": "The film is modelled by 8 cubic, periodic and stoichiometric cells of 168 atoms, with no surface and no hydrogen of their own. A learned potential cooled each from a melt, at 10 K/ps from 1,900 to 700 K, in a swollen box that it then released, which left it less dense, with wider voids. r²SCAN relaxed the cells to zero pressure, though a cube keeps a shear stress of about 1 GPa, and aged them: it put a vacancy (neutral, and +2) or a proton at each O, or a hydride beside each metal atom, relaxed, undid that and relaxed again, and kept any form that was over 0.04 eV lower with no O–O or metal–metal bond. A wider search can still find lower ones. A sputtered or ALD film isn't made so, and its structure may differ.", "known_errors": "At 34 sites r²SCAN's search was repeated with twice the effort and another seed. Of their 60 forms, 49 kept their energy within 0.05 eV. Seven came out lower, by up to 0.4 eV (about 30% of r²SCAN's gap), and four higher, by up to 0.75. Forms in five compositions were relaxed again in cells eight times as large, in r²SCAN at the lower cutoff and with no new search. Some bare vacancies then gave their electrons to the band, and fell by 0.4 to 1.5 eV (30% of r²SCAN's gap or more), so the small cell can hold forms that a film wouldn't. They were all three neutral ones whose filled level lay within 0.3 eV of the conduction edge, three of 13 from there to 0.7, and seven of nine at +1 within 0.6, but none of 13 deeper forms. With electrons kept at the defect, 39 levels moved by 0.05 eV (root mean square; 4% of that gap), and 81 formation energies by 0.06, but 20 others, in which more than five atoms move over 0.5 Å, by 0.18 (15%). At the same structures, 16 r²SCAN levels differed in VASP by 0.04 eV, and 40 formation energies by 0.07 (root mean squares; 3 and 5% of the gap). From each method's conduction edge, 29 levels lay on average 0.57 eV higher in r²SCAN than in the RPA with G₀W₀'s edge, and 0.40 higher in HSE06 (19 and 14% of G₀W₀'s gap). DD-PBE0's and HISS's differed from the RPA's by 2 and 5% of it (root mean squares), though their gaps are 17% wider. Those tests were made before starts that rearrange the film were added at −1. With about twice the starts, that form's energy then stayed within 0.05 eV at 11 of 16 sites, fell at two, by up to 0.7 eV (about half of r²SCAN's gap), and rose at three, by up to 0.5. In cells eight times as large, 20 forms with two electrons trapped beside one H were relaxed again too. Five of the nine whose filled level lay over r²SCAN's conduction edge or within 0.3 eV of it gave them to the band, but none of 11 deeper ones. With their electrons kept, their levels moved by 0.05 eV (root mean square; 3% of r²SCAN's gap). ", "lab_check": "We found no measured thermodynamic level or formation energy of this defect in an amorphous film, so those and their trends with composition are unchecked. In crystalline ZnO, r²SCAN makes H on an O site a shallow donor, as is observed. Five of hydrogen's harmonic wavenumbers in crystalline ZnO and In₂O₃ were 5.3% from measured ones in r²SCAN (root mean square, with the stretches' anharmonicity taken out), which just misses our bar of 5%. This defect's two were 8% low and 5% high. HSE06's gap of amorphous InGaZnO₄ is 21% under measured ones, and DD-PBE0's and HISS's are 8 to 9% over.", "cell": {"atoms": "In24 Ga24 Zn24 O96", "side_Å": 13.11, "film's_density_g/cm³": 5.24}, "site": "cell 2, site 87 (In2Zn), an O that was chosen at random, apart from its cell's others", "that_O_in_the_perfect_film": {"its_metals_(and_how_many_O_each_has)": "Zn at 2.00 Å (5 O), In at 2.04 Å (5 O), In at 2.05 Å (5 O)", "Bader_charge_e": -1.24, "electron's_potential_energy_over_the_mean_at_O_eV": 0.5, "atoms_within_3.5_Å_xyz": "O 0.00 0.00 0.00; Zn 0.02 -0.96 -1.76; In 0.76 1.89 -0.16; In -1.95 -0.48 0.44; O -1.44 -2.16 -0.82; O -1.28 0.46 -2.54; O -0.68 -0.40 2.86; O 1.91 -0.13 2.34; O 1.58 0.30 -2.62; Ga 0.82 -1.58 2.59; O -1.12 2.92 -0.62; Zn 0.54 1.14 2.94; O 1.03 2.68 1.75; O 0.81 -2.94 1.41; O 3.02 1.69 -0.22"}, "cell's_gap_eV": {"r²SCAN": 1.27, "HSE06": 2.42, "DD-PBE0": 3.67, "HISS": 3.29, "HSE06, relaxed": 2.49}, "calculated_static_permittivity_in_the_correction": 10.0, "charges": [{"charge": "+1", "starting_structures": "28", "hydrogen_is": "H on metal", "hydrogen": [{"nearest_O_Å": 2.713, "its_metals": "In at 1.86 Å (4 O), In at 1.94 Å (5 O)", "Bader_charge_e": -0.44}], "from_the_chosen_site_Å": 0.5, "film's_change": {"furthest_move": "O by 0.61 Å", "move_over_0.5_Å": "1 O and 1 Zn", "bonds_broken": "1 Zn–O", "bonds_made": "1 In–O and 1 Zn–O"}, "atoms_within_3.5_Å_xyz": "H 0.00 0.00 0.00; In -1.67 -0.78 0.24; In 1.09 1.53 -0.47; Zn 0.25 -1.40 -2.20; O -0.39 -0.76 2.57; O -1.01 -2.39 -1.02; O -0.81 2.55 -0.88; O 1.68 0.05 -2.28; Zn 0.84 0.79 2.66; O -1.01 0.09 -2.75; O 2.18 -0.51 1.99; O 1.29 2.31 1.47; O -2.81 0.87 1.04; Ga 1.12 -1.95 2.37", "H's_wavenumbers_cm⁻¹": [1514, 719, 662], "formation_energy_eV": {"r²SCAN": 2.75, "HSE06": 2.84, "DD-PBE0": 3.41, "HISS": 3.48, "HSE06, relaxed": 2.89}, "of_which_the_images'_correction_in_r²SCAN_eV": 0.14, "a_lower_form_one_hop_away": {"hop": "from H on metal to a hydroxyl", "barrier_in_r²SCAN_eV": 1.21, "formation_energy_eV": {"r²SCAN": 2.21, "HSE06": 2.23, "DD-PBE0": 2.86, "HISS": 3.03, "HSE06, relaxed": 2.3}}, "to_add_for_a_free_energy_eV": {"for its O, against 0.2 bar of O₂": {"100 °C": -0.39}, "for its H, against 0.05 bar of H₂": {"100 °C": 0.29}, "note": "Those two gases can't be in equilibrium together. In H₂, water sets a far lower potential for O, which wasn't calculated."}}, {"charge": "0", "starting_structures": "7, of which 4 gave electrons to the conduction band", "hydrogen_is": "H on metal", "hydrogen": [{"nearest_O_Å": 2.468, "its_metals": "Zn at 1.54 Å (3 O), In at 2.30 Å (6 O)", "Bader_charge_e": -0.39}], "trapped_electrons": {"of_the_highest_filled_level": "In with 4 O has 24% (and gains 0.44 e), In with 4 O has 12% (and gains 0.23 e)", "closest_of_those_metals": "In–In at 3.34 Å, against 3.98 in the perfect film"}, "from_the_chosen_site_Å": 1.02, "film's_change": {"furthest_move": "O by 2.30 Å", "move_over_0.5_Å": "4 O, 1 In, 1 Zn and 1 Ga", "bonds_broken": "3 In–O, 1 Ga–O and 5 Zn–O", "bonds_made": "4 In–O and 1 Zn–O"}, "trapped_electrons'_Kohn–Sham_level_eV": {"r²SCAN": -0.41, "HSE06": -0.96, "DD-PBE0": -2.04, "HISS": -1.52, "HSE06, relaxed": -0.99}, "formation_energy_eV": {"r²SCAN": 5.02, "HSE06": 4.85, "DD-PBE0": 4.87, "HISS": 4.94, "HSE06, relaxed": 4.85}}, {"charge": "−1", "starting_structures": "76, of which 54 gave electrons to the conduction band and 1 trapped their charge elsewhere in the film", "hydrogen_is": "H on metal", "hydrogen": [{"nearest_O_Å": 2.652, "its_metals": "Zn at 1.65 Å (3 O), In at 2.08 Å (4 O)", "Bader_charge_e": -0.45}], "trapped_electrons": {"of_the_highest_filled_level": "In with 4 O has 25% (and gains 0.77 e), In with 4 O has 10% (and gains 0.39 e)", "closest_of_those_metals": "In–In at 2.84 Å, against 3.64 in the perfect film"}, "from_the_chosen_site_Å": 1.53, "film's_change": {"furthest_move": "O by 0.91 Å", "move_over_0.5_Å": "4 O and 1 In", "bonds_broken": "1 In–O and 1 Zn–O", "bonds_made": "2 Ga–O and 1 Zn–O"}, "atoms_within_3.5_Å_xyz": "H 0.00 0.00 0.00; Zn -1.18 -0.81 -0.82; In -0.59 1.76 0.94; O 0.89 0.74 -2.39; Ga 1.87 1.73 -1.07; O -2.30 0.70 -1.59; O 1.98 1.93 0.80; O 0.09 2.85 -0.85; O 1.79 -2.40 -0.29; O -2.53 -1.72 0.30; O -0.66 -1.94 -2.33; In -2.68 0.02 1.79; In -0.85 1.96 -2.58; O 0.79 0.12 3.27; O 3.36 0.45 -0.67", "H's_wavenumbers_cm⁻¹": [1376, 846, 644], "trapped_electrons'_Kohn–Sham_level_eV": {"r²SCAN": -0.23, "HSE06": -0.85, "DD-PBE0": -1.92, "HISS": -1.37, "HSE06, relaxed": -0.91}, "formation_energy_eV": {"r²SCAN": 4.34, "HSE06": 4.04, "DD-PBE0": 3.67, "HISS": 4.25, "HSE06, relaxed": 4.0}, "of_which_the_images'_correction_in_r²SCAN_eV": 0.08, "to_add_for_a_free_energy_eV": {"for its O, against 0.2 bar of O₂": {"100 °C": -0.39}, "for its H, against 0.05 bar of H₂": {"100 °C": 0.29}, "note": "Those two gases can't be in equilibrium together. In H₂, water sets a far lower potential for O, which wasn't calculated."}}], "level_(+1/−1)_from_the_conduction_edge_eV": {"r²SCAN": 0.79, "HSE06": 0.6, "DD-PBE0": 0.13, "HISS": 0.38, "HSE06, relaxed": 0.55}, "that_level_with_the_lower_forms_one_hop_away_eV": {"r²SCAN": 1.06, "HSE06": 0.9, "DD-PBE0": 0.41, "HISS": 0.61, "HSE06, relaxed": 0.85}, "stable_charge_at_the_conduction_edge,_before_any_hop": {"r²SCAN": "+1", "HSE06": "+1", "DD-PBE0": "+1", "HISS": "+1", "HSE06, relaxed": "+1"}, "those_methods_agree_on_it": true, "formation_energy_of_this_site's_vacancy_with_no_H,_before_any_settling_elsewhere,_by_charge_eV": {"+2": {"r²SCAN": 2.76, "HSE06": 2.97, "DD-PBE0": 4.09, "HISS": 4.01, "HSE06, relaxed": 3.06}, "0": {"r²SCAN": 2.94, "HSE06": 2.72, "DD-PBE0": 2.83, "HISS": 3.14, "HSE06, relaxed": 2.73}}, "energy_of_filling_it_from_H₂,_for_each_H,_with_electrons_at_the_conduction_edge_eV": {"from charge 0 to +1": {"r²SCAN": -0.19, "HSE06": 0.13, "DD-PBE0": 0.58, "HISS": 0.35, "HSE06, relaxed": 0.16}, "from charge +2 to +1": {"r²SCAN": -0.01, "HSE06": -0.13, "DD-PBE0": -0.68, "HISS": -0.53, "HSE06, relaxed": -0.17}}, "notes": ["At charge 0, in r²SCAN, the highest filled level lies over the conduction edge or within 0.6 eV of it, so in a larger cell the band may take its electrons.", "At charge −1, in r²SCAN, the highest filled level lies over the conduction edge or within 0.3 eV of it, so in a larger cell the band may take its electrons.", "At charge −1, a start whose charge was trapped further off, and so doesn't count as this defect's, lay 0.1 eV lower in the search."], "note_on_the_runs": "A run of rough relaxations has up to four, with the time of all and the steps of the longest.", "run_times": ["rough r²SCAN relaxations of a search, in our DFT code, 15 runs (168 atoms): 63 to 357 s each on 8 vCPUs (AMD EPYC, Intel Xeon).", "relaxations with a learned potential, and not DFT, 2 runs (168 atoms): 6 to 7 s each on one shared H100.", "rough r²SCAN relaxations of a search, in our DFT code, 37 runs (168 atoms): 126 to 3,262 s each on 4 vCPUs (AMD EPYC, Intel Xeon).", "r²SCAN relaxation and single point, in our DFT code, 4 runs (168 atoms): 162 to 404 s each on 8 vCPUs (AMD EPYC, Intel Xeon).", "single points in HSE06, DD-PBE0, HISS, with the search for lower states, in our DFT code, 2 runs (168 atoms): 38 to 43 s each on one H200.", "HSE06 relaxation and single point, in our DFT code, 2 runs (168 atoms): 24 to 28 s each on one H200.", "r²SCAN force constants by finite differences, in our DFT code, 3 runs (168 atoms): 189 to 245 s each on 8 vCPUs (AMD EPYC).", "single points in HSE06, DD-PBE0, HISS, with the search for lower states, in our DFT code, 2 runs (168 atoms): 41 to 145 s each on one H100.", "HSE06 relaxation and single point, in our DFT code, 2 runs (168 atoms): 22 to 66 s each on one H100.", "the molecule O₂ in each method, in our DFT code (2 atoms): 46 s on one H200.", "the molecule H₂ in each method, in our DFT code (2 atoms): 47 s on one H200.", "single points in r²SCAN, HSE06, DD-PBE0, HISS, with the search for lower states, in our DFT code (168 atoms): 124 s on one H200.", "single points in HSE06, with the search for lower states, in our DFT code (168 atoms): 39 s on one H200."]}